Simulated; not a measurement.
{"title": "A matched pair for the selective deposition of Mo: MoO₂Cl₂, with benzotriazole as the inhibitor, on TiN(100) and on Al₂O₃", "precursor": "MoO₂Cl₂ [dichlorodioxomolybdenum]", "inhibitor": "benzotriazole", "co-reactant": "H₂ [hydrogen]", "series": ["Selective deposition: MoO₂Cl₂ [dichlorodioxomolybdenum], after each inhibitor, on two surfaces. The first is bare TiN(100), and the second is amorphous Al₂O₃ with 7.2 OH per nm²"], "method": "Plane-wave PAW DFT, on periodic slabs. Learned potentials quenched any glass and proposed the poses and paths, and r²SCAN+rVV10 refined the lowest, so it gives the structures, bond lengths and charges. The other functionals' energies are single points on those structures, with hybrids only where the slab has a gap. A lower pose or path may exist, and only a few sorts of first reaction were searched. On a layer those were up to three sorts at what is left of the surface, and one attack on the inhibitor.", "known_errors": "Such calculations failed our test of whether they predict a measured selectivity. A kinetic rule, which we fixed beforehand, turned their energies into a call of growth on one surface, on the other, or with no selectivity. It was right for 22 of 50 published cases (44%), where always saying “no selectivity” is right for 25. Of the 25 selective cases it got 6 and had 3 backwards, and it called 9 of the other 25 selective. Where all the functionals agreed it was right for 19 of 38. On 24 further cases it got 11, as does that same guess. This tests the slabs, the energies and that rule together, and says nothing of any one energy's accuracy. The simpler comparisons of rates that are given here weren't tested themselves, and neither they nor the methods' agreement should be read as a forecast of whether or where a film grows. Each surface is one small, ideal patch, which is taken to stay as it is. A rate is that of the most reactive site that was found, however scarce, so a face with few such sites can seem as reactive as one with many. Steps, grain boundaries, dirt, later reactions, the precursor's decomposition in the gas and the growth of nuclei are left out, so a ratio of first steps' rates isn't a film's selectivity. This method's transition states missed our check against measurements: r²SCAN+rVV10 put 18 of 19, mostly of small molecules on silicon and metals, lower against the gas than experiments do, and was off by 0.38 eV on average (76% of their mean size, or 3.7 decades in a rate at 250 °C), and rev-vdW-DF2 by 0.30 eV (59%). A second check judged r²SCAN+rVV10's mean errors by pass marks that we fixed beforehand. Its measurements are mostly of small molecules, and its desorptions mostly of weakly bound ones, near 200 K. The 55 free-energy barriers to desorption from metals were 22% off, mostly too high, which passes, but is no better than guessing one value for all (rev-vdW-DF2 was 30% off, mostly too low, and misses). Without Au and Ag r²SCAN+rVV10's error is 32%, which would miss. The 31 on bare oxides and graphite were 18% off, which passes (rev-vdW-DF2 was 29% off, and misses). The 20 prefactors of desorption were 1.5 decades off, mostly too high, which only just passes, but is no better than guessing one value for all. The 16 free-energy barriers to a first reaction on metals were 26% off, mostly too low, which misses (rev-vdW-DF2 was 26% off, mostly too low, and misses). The 14 free-energy barriers to a layer's decomposition on metals were 51% off, mostly too high, which misses, and is no better than guessing one value for all (rev-vdW-DF2 was 50% off, and misses). The worst was four times too high, in a perfect layer that left its fragments no free site, and 3 more layers gave no value. The 10 chances that a precursor reacts at a collision were 4.2 decades off, too high in 8, which misses, and is no better than guessing one value for all (rev-vdW-DF2 was 4.0 decades off, too high in 8, and misses). About half of those references are our estimates from the dose that saturates a face, whereas the calculation is for its best site. The 12 chances that H₂ or CH₄ reacts at a collision with a metal were 1.6 decades off, too high in 12, which passes (rev-vdW-DF2 was 1.0 decades off, too high in 10, and passes). The 43 full layers' densities were 27% off, which misses. On metals the outcome was right for 42 of 43 molecules that react on heating, and 18 of 27 that leave whole, which misses. Another 5 of its slowest cases hadn't ended. No rate was checked for a precursor of Mo, Ru or Hf, on a native oxide, or for any precursor on a layer. The Al₂O₃ slab isn't in its lowest form. The values here count from the slab as it was prepared, unless they say otherwise.", "definitions": "Energies are electronic ones, in eV, with no zero-point term. A binding energy, a top and a reaction energy count from the surface and the molecule apart, and are negative where they lie lower. A reaction's top is its highest saddle, or what stands in for one, and its products may lie higher still. Its barrier is that top above the whole molecule's bound state, as it's given. No barrier was searched between that state and the gas or a path's start, so the desorption barrier is taken as the binding's size. A reaction's values are those of the site where its path was followed, and its product may lie lower at another. A table of the fastest reaction's rates takes each method's own fastest at each temperature. But on a layer each reaction's way in from the gas was followed too, and gives the top where it's the harder step. A layer's loss counts from the intact layer, with any co-reactant apart. It's that of one of the better-held molecules, so a weaker one may go sooner, and the last ones later. A method that has no value for it is given r²SCAN+rVV10's in the fates. Those and the uptakes are a freshly dosed layer's, before any co-reactant. A star marks what is bound to the surface, and ·H a molecule or ligand that has taken up a hydrogen.", "rates": {"about": "Rates are by transition-state theory, from each named method's energies on r²SCAN+rVV10's structures, with a value for each temperature. The spread is the range of the methods' logarithms. rev-vdW-DF2 and optB88-vdW are close kin, so their agreement shows little. Gases are ideal, with their translation, rigid rotation, symmetry number and spin. Calculated vibrations are r²SCAN+rVV10's harmonic ones, of the whole molecule and of the surface's light atoms that it engages. A small imaginary one counts as real, and any under 50 cm⁻¹ is raised to that. Vibrations from the clean face are r²SCAN+rVV10's harmonic ones for the same sort of state without the inhibitor, so they leave out any entropy that crowding takes. Estimated vibrations come from a rule of ours, which turns a gas's rigid motions into soft vibrations and is fitted to calculated ones, so their prefactors are only typical ones. On 919 calculated states, most of them outside that fit, it misses the free energy's thermal part by 12% on average (about 13-fold in a rate at 280 °C), and by far more with bulky ligands, so it's shifted to match a like calculated state where there is one. Every site is taken to cover 0.2 nm², to match the calculated one, to ignore its neighbours and to trap each molecule that strikes it while it's empty. Desorption follows from that by detailed balance. “At once” marks a constant over kT/h, about 10¹³ s⁻¹, where this theory fails and no spread is given. A reaction's rate is how fast an unreacted site is converted for good, if that were its only reaction. A product can fall back until its by-product leaves, or until a further step uses it up, which is assumed to take a second. Only the time that a site spends unreacted is counted, so a rate can exceed that step's. A layer's group that leaves as a molecule counts as lost only once it's in the gas. An H atom that splits off an arriving molecule on a metal is assumed not to return. The rate includes the wait for a molecule, so it can't exceed the collisions, and methods that all reach that limit may still differ on the barrier. Tunnelling, other conformers and a weakly bound molecule's free gliding are left out, so the spread isn't the whole error. These are single steps on an ideal face, and not rates of growth.", "celsius": [250, 400, 550], "pressures_Pa": {"precursor": 10, "inhibitor": 100, "co-reactant": 100}}, "surfaces": {"TiN(100)": {"is": "bare TiN(100)", "work_function_eV": {"r²SCAN+rVV10": 2.79}}, "Al₂O₃": {"is": "amorphous Al₂O₃ with 7.2 OH per nm²", "note": "This is one patch of 1.1 nm² of one glass, whose sites differ from each other and from other patches'.", "slab's_band_edges_from_the_vacuum_eV": {"r²SCAN+rVV10": {"highest_filled": -6.72, "lowest_empty": -2.14}, "HSE06-D3(BJ)": {"highest_filled": -7.6, "lowest_empty": -1.92}}}}, "precursor_on_the_clean_surfaces": {"TiN(100)": {"cell": "1.16 nm², 104 atoms before the gas, 3×3 k-points and 540 eV", "whole_molecule": {"held_by": "2 bonds between its O and the face's Ti, 1 bond between its Mo and the face's N and 2 bonds between its Cl and the face's Ti", "shortest_distances_Å": {"its O to the face's Ti": 1.91, "its Mo to the face's N": 2.03, "its Cl to the face's Ti": 2.45}, "its_most_stretched_bond": "Mo–Cl, by 13%", "bader_charge_of_the_bound_molecule_e": -1.6, "binding_energy_eV": {"r²SCAN+rVV10": -4.87, "rev-vdW-DF2": -4.16, "optB88-vdW": -4.36, "spread": "0.71 eV (15%)"}, "vibrations": "calculated", "desorption": {"log10_prefactor_per_second_at_400_C": 18.5, "log10_rate_constant_per_second": {"r²SCAN+rVV10": [-27.1, -16.9, -10.5], "rev-vdW-DF2": [-20.3, -11.6, -6.1], "optB88-vdW": [-22.2, -13.1, -7.4], "spread": [6.8, 5.3, 4.4]}}}, "fastest_reaction_by_r²SCAN+rVV10_at_400_C": {"equation": "MoO₂Cl₂ → MoO₂Cl* + Cl*", "doubts": ["Some of these results are doubtful; see the notes after them."], "sort": "scission of its Mo–Cl bond", "lengths_at_its_top_Å": {"Mo–Cl, parting": 4.0}, "bader_charge_of_the_gas's_atoms_at_its_end_e": -1.69, "reaction_energy_eV": {"r²SCAN+rVV10": -4.26, "rev-vdW-DF2": -3.53, "optB88-vdW": -3.77, "spread": "0.73 eV (17%)"}, "vibrations": "calculated", "log10_prefactor_per_second_at_400_C": 12.6, "notes_on_the_results": {"doubts": ["By r²SCAN+rVV10 at 400 °C its product mostly falls back, so its rate rests on the assumed further step, and would be higher if that is quicker."]}}}, "Al₂O₃": "It isn't given here."}, "inhibitor_on_the_clean_surfaces": {"TiN(100)": {"cell": "1.16 nm², 104 atoms before the gas, 3×3 k-points and 510 eV", "whole_molecule": {"held_by": "3 bonds between its N and the face's Ti", "shortest_distances_Å": {"its N to the face's Ti": 2.12}, "its_most_stretched_bond": "N–N, by 10%", "bader_charge_of_the_bound_molecule_e": -0.96, "binding_energy_eV": {"r²SCAN+rVV10": -1.65, "rev-vdW-DF2": -1.3, "optB88-vdW": -1.53, "spread": "0.35 eV (21%)"}, "vibrations": "calculated", "desorption": {"log10_prefactor_per_second_at_400_C": 17.9, "log10_rate_constant_per_second": {"r²SCAN+rVV10": [2.8, 6.2, 8.3], "rev-vdW-DF2": [6.2, 8.8, 10.4], "optB88-vdW": [4.0, 7.1, 9.0], "spread": [3.4, 2.6, 2.1]}}}, "fastest_reaction_by_r²SCAN+rVV10_at_400_C": {"equation": "benzotriazole → C₆H₄N₃* + H*, by N–H scission, with the H going to the face's N", "doubts": ["Some of these results are doubtful; see the notes after them."], "sort": "scission of its N–H bond at the face's N", "lengths_at_its_top_Å": {"N–H, parting": 1.27, "H–N, forming": 1.37}, "bader_charge_of_the_gas's_atoms_at_its_end_e": -0.43, "reaction_energy_eV": {"r²SCAN+rVV10": -1.62, "rev-vdW-DF2": -1.34, "optB88-vdW": -1.52, "spread": "0.28 eV (17%)"}, "vibrations": "calculated and estimated", "log10_prefactor_per_second_at_400_C": 13.2, "notes_on_the_results": {"doubts": ["By r²SCAN+rVV10 at 400 °C its H could return within a second, so its rate holds only if that H is carried off."]}}, "other_reactions": [{"equation": "benzotriazole → C₆H₅N₃*, with its ring open", "r²SCAN+rVV10": {"reaction_energy_eV": -2.18}, "notes_on_the_results": {"doubts": ["At 400 °C its product mostly falls back."]}}]}, "Al₂O₃": {"cell": "1.11 nm², 111 atoms before the gas, 1×1 k-points and 540 eV", "doubts": ["Some of these results are doubtful; see the notes after them."], "whole_molecule": {"held_by": "1 bond between its N and the face's Al and 1 hydrogen bond between its H and the face's O", "shortest_distances_Å": {"its N to the face's Al": 2.05, "its H to the face's O": 1.77}, "its_most_stretched_bond": "N–H, by 4%", "bader_charge_of_the_bound_molecule_e": -0.03, "binding_energy_eV": {"r²SCAN+rVV10": -1.57, "rev-vdW-DF2": -1.42, "optB88-vdW": -1.54, "HSE06-D3(BJ)": -1.56, "ωB97M-V": -1.53, "spread": "0.15 eV (10%)"}, "vibrations": "calculated", "desorption": {"log10_prefactor_per_second_at_400_C": 18.2, "log10_rate_constant_per_second": {"r²SCAN+rVV10": [7.6, 9.5], "rev-vdW-DF2": [5.8, 8.6, 10.3], "optB88-vdW": [4.7, 7.7, 9.6], "HSE06-D3(BJ)": [7.6, 9.5], "ωB97M-V": [4.8, 7.8, 9.7]}}}, "fastest_reaction_by_r²SCAN+rVV10_at_400_C": {"equation": "OH* + benzotriazole → C₆H₄N₃* + H₂O", "sort": "condensation of its N–H with the face's O–H group", "lengths_at_its_top_Å": {"N–H, parting": 1.21, "H–O, forming": 1.27, "Al–N, forming": 2.64}, "desorption_barrier_of_the_by_product_eV": {"r²SCAN+rVV10": 0.83, "rev-vdW-DF2": 0.79, "optB88-vdW": 0.83, "HSE06-D3(BJ)": 0.7, "ωB97M-V": 0.75, "spread": "0.13 eV (16%)"}, "vibrations": "calculated", "log10_prefactor_per_second_at_400_C": 12.4}, "other_reactions": [{"equation": "benzotriazole → C₆H₄N₃* + H*, by N–H scission", "r²SCAN+rVV10": {"reaction_energy_eV": -1.11}, "notes_on_the_results": {"doubts": ["At 400 °C its product mostly falls back."]}}], "notes_on_the_results": {"doubts": ["One of the face's protons moved to, or well towards, another atom under the bound molecule. The binding includes that, and no barrier to it was searched for."]}}}, "inhibitor_layers": {"TiN(100)": {"form": "a layer of C₆H₄N₃ from benzotriazole, held by N–Ti bonds (benzotriazole → C₆H₄N₃* + ½ H₂)", "doubts": ["Some of these results are doubtful; see the notes after them."], "molecules_in_the_cell": 9, "molecules_per_nm2": 5.0, "height_Å": 7.1, "bonds_to_the_face": {"N–Ti": {"for_each_molecule": 2.0, "mean_Å": 2.17}}, "share_of_the_face_hidden_from_above": 1.0, "widest_opening_from_above_Å": 0.3, "widest_opening_with_one_missing_Å": 1.3, "energy_of_adding_the_first_eV": {"r²SCAN+rVV10": -2.14, "rev-vdW-DF2": -1.88, "optB88-vdW": -2.05, "spread": "0.26 eV (12%)"}, "notes_on_the_results": {"doubts": ["The program warned of the cell with 1 molecule (density in vacuum).", "The program warned of the cell with 2 molecules (density in vacuum).", "The program warned of the cell with 3 molecules (density in vacuum).", "The program warned of the cell with 4 molecules (density in vacuum).", "The program warned of the cell with 5 molecules (density in vacuum).", "The program warned of the cell with 6 molecules (density in vacuum).", "The program warned of the cell with 7 molecules (density in vacuum).", "The program warned of the cell with 8 molecules (density in vacuum).", "The program warned of the cell with 9 molecules (density in vacuum).", "The program warned of the cell with 10 molecules (density in vacuum).", "The program warned of the layer with a hole (density in vacuum)."]}}, "Al₂O₃": {"form": "a layer of C₆H₄N₃ from benzotriazole, held by N–Al bonds, in place of some of the face's OH (benzotriazole + OH* → C₆H₄N₃* + H₂O)", "molecules_in_the_cell": 4, "molecules_per_nm2": 3.6, "height_Å": 4.3, "bonds_to_the_face": {"N–Al": {"for_each_molecule": 1.2, "mean_Å": 1.94}}, "hydrogen_bonds": {"the face's O–H to its N": {"for_each_molecule": 1.0, "mean_Å": 1.71}}, "share_of_the_face_hidden_from_above": 0.94, "widest_opening_from_above_Å": 1.0, "widest_opening_with_one_missing_Å": 3.3, "face's_protons_left_in_the_cell": {"O–H": 4}, "energy_of_adding_the_first_eV": {"r²SCAN+rVV10": -0.63, "rev-vdW-DF2": -0.55, "optB88-vdW": -0.71, "HSE06-D3(BJ)": -0.77, "ωB97M-V": -0.7, "spread": "0.22 eV (35%)"}, "loss_by_heat": {"equation": "C₆H₄N₃* + H* → benzotriazole", "doubts": ["Some of these results are doubtful; see the notes after them."], "note": "In r²SCAN+rVV10 its top is crossed far faster than this, and the rate is set by the escape of what leaves.", "reaction_energy_with_the_by_product_adsorbed_eV": {"r²SCAN+rVV10": -0.21, "rev-vdW-DF2": -0.19, "optB88-vdW": -0.18, "HSE06-D3(BJ)": -0.17, "ωB97M-V": -0.21, "spread": "0.04 eV (19%)"}, "reaction_energy_with_the_by_product_in_the_gas_eV": {"r²SCAN+rVV10": 1.43, "rev-vdW-DF2": 1.26, "optB88-vdW": 1.57, "HSE06-D3(BJ)": 1.5, "ωB97M-V": 1.57, "spread": "0.31 eV (22%)"}, "vibrations": "calculated", "log10_rate_per_molecule_per_second": {"r²SCAN+rVV10": [3.0, 6.2, 8.2], "rev-vdW-DF2": [4.7, 7.5, 9.3], "optB88-vdW": [1.8, 5.3, 7.5], "HSE06-D3(BJ)": [2.7, 6.0, 8.0], "ωB97M-V": [1.6, 5.1, 7.3], "spread": [3.1, 2.4, 2.0]}, "notes_on_the_results": {"doubts": ["The layer is crowded, in that its weakest molecule gains 0.5 eV less than a lone one in r²SCAN+rVV10. Any one molecule's loss can relieve that, so a fast loss may only thin the layer."]}}, "loss_by_H₂": {"equation": "C₆H₄N₃* + H₂ → benzotriazole + H*", "doubts": ["Some of these results are doubtful; see the notes after them."], "reaction_energy_with_the_by_product_in_the_gas_eV": {"r²SCAN+rVV10": 1.85, "rev-vdW-DF2": 1.82, "optB88-vdW": 2.15, "HSE06-D3(BJ)": 1.78, "ωB97M-V": 1.89, "spread": "0.37 eV (20%)"}, "vibrations": "calculated", "log10_rate_per_molecule_per_second": {"r²SCAN+rVV10": [-11.1, -7.8, -5.8], "rev-vdW-DF2": [-12.2, -8.8, -6.6], "optB88-vdW": [-13.6, -9.5, -7.1], "HSE06-D3(BJ)": [-11.0, -7.8, -5.8], "ωB97M-V": [-11.6, -8.2, -6.1], "spread": [2.6, 1.7, 1.3]}, "notes_on_the_results": {"doubts": ["This is of H₂'s binding. One of the face's protons moved to, or well towards, another atom under the bound molecule. The binding includes that, and no barrier to it was searched for.", "The layer is crowded, in that its weakest molecule gains 0.5 eV less than a lone one in r²SCAN+rVV10. Any one molecule's loss can relieve that, so a fast loss may only thin the layer."]}}}}, "precursor_on_a_full_layer": {"TiN(100)": {"cell": "1.78 nm², with 277 atoms in the slab and its layer, 2×2 k-points and a cutoff of 540 eV", "not_searched": ["The products of an attack at the N that anchors the inhibitor, with a ligand going to the face's Ti didn't keep their bonds as DFT relaxed them."], "whole_molecule": {"held_by": "no bond or hydrogen bond, going by distances", "shortest_distances_Å": {"its O to an inhibitor's H": 2.5}, "height_of_its_Mo_above_the_undisturbed_layer's_highest_heavy_atom_Å": 2.9, "bader_charge_of_the_bound_molecule_e": -0.27, "binding_energy_eV": {"r²SCAN+rVV10": -0.48, "rev-vdW-DF2": -0.41, "optB88-vdW": -0.56, "spread": "0.15 eV (31%)"}, "vibrations": "estimated", "desorption": {"log10_rate_constant_per_second": {"r²SCAN+rVV10": ["at once", "at once", "at once"], "rev-vdW-DF2": ["at once", "at once", "at once"], "optB88-vdW": [12.4, "at once", "at once"]}}}, "fastest_reaction_by_r²SCAN+rVV10_at_400_C": {"equation": "MoO₂Cl₂ → MoO₂Cl* + Cl*", "doubts": ["Some of these results are doubtful; see the notes after them."], "sort": "scission of its Mo–Cl bond", "lengths_at_its_top_Å": {"Mo–Cl, parting": 2.9}, "reaction_energy_eV": {"r²SCAN+rVV10": 0.63, "rev-vdW-DF2": 0.9, "optB88-vdW": 0.7, "spread": "0.27 eV (43%)"}, "vibrations": "from the clean face and estimated", "log10_prefactor_per_second_at_400_C": 10.5, "notes_on_the_results": {"doubts": ["The single point of the reaction's top lies 0.08 eV below the run that made its structure, so the two are probably in different electronic states."]}}}, "Al₂O₃": {"note": "These take the layer as given, though r²SCAN+rVV10 doesn't show it to stay at 250 or 400 or 550 °C.", "cell": "1.11 nm², with 155 atoms in the slab and its layer, 1×1 k-points and a cutoff of 540 eV", "whole_molecule": {"held_by": "no bond or hydrogen bond, going by distances", "shortest_distances_Å": {"its Mo to an inhibitor's C": 3.73}, "height_of_its_Mo_above_the_undisturbed_layer's_highest_heavy_atom_Å": 1.4, "bader_charge_of_the_bound_molecule_e": -0.02, "binding_energy_eV": {"r²SCAN+rVV10": -0.5, "rev-vdW-DF2": -0.41, "optB88-vdW": -0.6, "HSE06-D3(BJ)": -0.6, "ωB97M-V": -0.55, "spread": "0.19 eV (38%)"}, "vibrations": "estimated", "desorption": {"log10_rate_constant_per_second": {"r²SCAN+rVV10": [13.0, "at once", "at once"], "rev-vdW-DF2": ["at once", "at once", "at once"], "optB88-vdW": [12.0, 13.0, "at once"], "HSE06-D3(BJ)": [12.0, 13.0, "at once"], "ωB97M-V": [12.5, "at once", "at once"]}}}, "fastest_reaction_by_r²SCAN+rVV10_at_400_C": {"equation": "O–H* + MoO₂Cl₂ → O–MoO₂Cl* + HCl", "sort": "exchange of its Cl with the face's O–H", "lengths_at_its_top_Å": {"O–H, parting": 1.35, "H–Cl, forming": 1.45, "Mo–O, forming": 2.06}, "reaction_energy_with_the_by_product_in_the_gas_eV": {"r²SCAN+rVV10": 1.0, "rev-vdW-DF2": 1.12, "optB88-vdW": 0.93, "HSE06-D3(BJ)": 0.97, "ωB97M-V": 0.85, "spread": "0.27 eV (27%)"}, "desorption_barrier_of_the_by_product_eV": {"r²SCAN+rVV10": 0.54, "rev-vdW-DF2": 0.45, "optB88-vdW": 0.55, "HSE06-D3(BJ)": 0.47, "ωB97M-V": 0.59, "spread": "0.14 eV (26%)"}, "vibrations": "calculated and estimated", "log10_prefactor_per_second_at_400_C": 11.3}}}, "precursor_on_a_layer_with_one_molecule_missing": {"TiN(100)": {"cell": "1.78 nm², with 264 atoms in the slab and its layer, 2×2 k-points and a cutoff of 540 eV", "not_searched": ["The products of scission of its Mo–Cl bond didn't keep their bonds as DFT relaxed them."], "whole_molecule": {"held_by": "no bond or hydrogen bond, going by distances", "shortest_distances_Å": {"its O to an inhibitor's H": 2.48}, "height_of_its_Mo_above_the_undisturbed_layer's_highest_heavy_atom_Å": 2.7, "bader_charge_of_the_bound_molecule_e": -0.26, "binding_energy_eV": {"r²SCAN+rVV10": -0.44, "rev-vdW-DF2": -0.37, "optB88-vdW": -0.51, "spread": "0.14 eV (32%)"}, "vibrations": "estimated", "desorption": {"log10_rate_constant_per_second": {"r²SCAN+rVV10": ["at once", "at once", "at once"], "rev-vdW-DF2": ["at once", "at once", "at once"], "optB88-vdW": [12.9, "at once", "at once"]}}}, "other_reactions": [{"equation": "[C₆H₄N₃]* + MoO₂Cl₂ → Cl* + [C₆H₄N₃]MoO₂Cl*, where the inhibitor's group is in square brackets", "doubts": ["Some of these results are doubtful; see the notes after them."], "r²SCAN+rVV10": {"reaction_energy_eV": -0.49}, "notes_on_the_results": {"doubts": ["At 400 °C its product mostly falls back.", "Its saddle wasn't followed down to the reactants and the products."]}}], "notes_on_the_results": {"doubts": ["The whole precursor binds more strongly once it has entered between the inhibitors, which is listed as a reaction."]}}, "Al₂O₃": {"note": "These take the layer as given, though r²SCAN+rVV10 doesn't show it to stay at 250 or 400 or 550 °C.", "cell": "1.11 nm², with 144 atoms in the slab and its layer, 1×1 k-points and a cutoff of 540 eV", "doubts": ["Some of these results are doubtful; see the notes after them."], "whole_molecule": {"held_by": "bonding of its Mo to an inhibitor's N and hydrogen bonding of its O to the face's H", "shortest_distances_Å": {"its O to the face's H": 1.85, "its Mo to an inhibitor's N": 2.18}, "height_of_its_Mo_above_the_undisturbed_layer's_highest_heavy_atom_Å": -0.2, "bader_charge_of_the_bound_molecule_e": -0.2, "binding_energy_eV": {"r²SCAN+rVV10": -1.33, "rev-vdW-DF2": -1.19, "optB88-vdW": -1.37, "HSE06-D3(BJ)": -1.39, "ωB97M-V": -1.33, "spread": "0.20 eV (15%)"}, "vibrations": "estimated", "desorption": {"log10_prefactor_per_second_at_400_C": 18.3, "log10_rate_constant_per_second": {"r²SCAN+rVV10": [6.1, 8.9, 10.6], "rev-vdW-DF2": [7.5, 9.9, 11.4], "optB88-vdW": [5.7, 8.5, 10.3], "HSE06-D3(BJ)": [5.5, 8.4, 10.2], "ωB97M-V": [6.1, 8.9, 10.6], "spread": [2.0, 1.5, 1.2]}}}, "fastest_reaction_by_r²SCAN+rVV10_at_400_C": {"equation": "O–H* + MoO₂Cl₂ → O–MoO₂Cl* + HCl", "doubts": ["Some of these results are doubtful; see the notes after them."], "sort": "exchange of its Cl with the face's O–H", "lengths_at_its_top_Å": {"O–H, parting": 1.15, "H–Cl, forming": 1.59, "Mo–O, forming": 2.01}, "reaction_energy_with_the_by_product_in_the_gas_eV": {"r²SCAN+rVV10": -0.32, "rev-vdW-DF2": -0.19, "optB88-vdW": -0.34, "HSE06-D3(BJ)": -0.43, "ωB97M-V": -0.35, "spread": "0.24 eV (75%)"}, "desorption_barrier_of_the_by_product_eV": {"r²SCAN+rVV10": 0.27, "rev-vdW-DF2": 0.2, "optB88-vdW": 0.29, "HSE06-D3(BJ)": 0.2, "ωB97M-V": 0.19, "spread": "0.10 eV (37%)"}, "vibrations": "calculated and estimated", "log10_prefactor_per_second_at_400_C": 13.2, "notes_on_the_results": {"doubts": ["Other bonds changed too, or an inhibitor was pushed up, and the energies include that."]}}, "notes_on_the_results": {"doubts": ["A proton of the surface has already moved in the bound state, from which no path was searched, so a barrier from it is an upper limit, and a rate that waits on it a lower one.", "Other bonds changed too, or an inhibitor was pushed up, and the energies include that."]}}}, "comparison": {"about": "These are calculated steps on ideal slabs, and no forecast of whether or where a film grows, even where the methods agree. A rule that we built on such steps called 22 of 50 published cases of selective deposition rightly (44%), where always saying “no selectivity” gets 25. What follows comes from the same states as the rates above. The precursor's uptake is how often an empty site gains it for at least a second. Where the bound molecule stays that long, every collision is assumed to count, less any that a calculated saddle before that state turns back. Otherwise it's the collisions times the chance of its likeliest reaction that leaves its central atom there. It has a range where a product can fall back or carry that atom off, or where the whole molecule, if it ignored its neighbours, would fill most sites but leaves within a second, as the further step that uses that state up takes a second or no time. Where r²SCAN+rVV10 has a by-product leave within that second, its calculated exit is the further step, and gives no range. By our own criterion the inhibitor stays where a lone molecule takes the layer's form within 100 s at 100 Pa, and then can't return to the gas within a second. A form that loses an H to a metal, or an acidic one to a bare metallic nitride's N or a metal's adsorbed O (whose hop to the metal is assumed), stays instead unless it's over 0.2 eV uphill in free energy, with that H adsorbed or gone as H₂ at 0.1 Pa, and always where we lack the H's energy. The layer is then taken to be complete, unless heat removes one of its molecules, or takes one over the top of a scission on a metal (other than a β hydrogen's), within a second, which may only thin it, and the precursor then has no rate. Nor has it where a form that wouldn't last crosses such a top, or loses one of two fragments other than H, sooner than it returns to the gas. Otherwise, where no form stays the surface is taken to be clean, though a few molecules may still break there, and where only another form does, whose layer wasn't calculated, the precursor has no rate. A layer is full by our own cut-off on what a further molecule gains, and a missing molecule's site is as it was before the inhibitor came. Further bonds, cross-links and reactions of a molecule's leftover ligands are left out, and only a few sorts of loss were searched. A form that has given off a by-product is assumed not to return, though on a hydroxylated oxide it might, by taking a neighbouring OH's proton.", "the_inhibitor's_fate": {"TiN(100)": {"note": "These leave out its decomposition, which has no calculated rate.", "r²SCAN+rVV10": ["stays unless it decomposes", "stays unless it decomposes", "stays unless it decomposes"], "rev-vdW-DF2": ["stays unless it decomposes", "stays but may not fill its layer", "stays but may not fill its layer"], "optB88-vdW": ["stays unless it decomposes", "stays unless it decomposes", "stays unless it decomposes"]}, "Al₂O₃": {"r²SCAN+rVV10": ["thins or decomposes", "thins or decomposes", "thins or decomposes"], "rev-vdW-DF2": ["thins or decomposes", "thins or decomposes", "thins or decomposes"], "optB88-vdW": ["thins or decomposes", "thins or decomposes", "thins or decomposes"], "HSE06-D3(BJ)": ["thins or decomposes", "thins or decomposes", "thins or decomposes"], "ωB97M-V": ["thins or decomposes", "thins or decomposes", "thins or decomposes"]}}, "at_400_C": {"the inhibitor": "By r²SCAN+rVV10, on TiN(100) the inhibitor stays unless it decomposes, and on Al₂O₃ it thins or decomposes. On TiN(100) the layer's form lasts only if the H that it loses is carried off. On TiN(100) no rate is given for the layer's loss by heat or H₂. On Al₂O₃ heat removes a better-held molecule of the layer in about 10^-6 s (C₆H₄N₃* + H* → benzotriazole, +1.4 eV). What that leaves can differ from the calculated gap."}}, "run_times": {"about": "Measured hours of all the calculations that this pair draws on, most of which other records share. A card is a GPU.", "programs": ["dft", "dft", "PET-MAD-S 1.6.0", "simple-dftd3 1.7"], "r²SCAN+rVV10": {"core_hours": 1712.26}, "rev-vdW-DF2": {"core_hours": 189.95}, "optB88-vdW": {"core_hours": 222.16}, "HSE06-D3(BJ)": {"core_hours": 14.9, "card_hours": 0.16}, "ωB97M-V": {"core_hours": 95.07, "card_hours": 0.31}, "searches, and other runs": {"core_hours": 763.74, "card_hours": 0.29}}}